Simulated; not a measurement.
{"formula": "TaFe2", "space_group": "P6_3/mmc", "property": "magnetic moments under pressure", "method": {"name": "r²SCAN, from cells of slightly less and more volume with the shape and atoms relaxed, at 0 K", "program": "dft", "known_error": "In our tests of r²SCAN on three strongly magnetic metals, the net moment's fall with pressure was within 12% of the measured one in two of them, but three times too small in YFe₂, and in 29 crystals whose d ln m/d ln V was 1 or more, another meta-GGA found no magnetic order in half, and typically differed by a factor of two in the rest."}, "notes": ["The values leave out spin–orbit coupling.", "The remaining notes are on the crystal's structure and ground state.", "r²SCAN can give a metal moments that are too large, or that the real one lacks, and can choose the wrong order."], "structure": {"cell": {"a": 4.863, "c": 7.907}, "sites": [["Ta", "4f", "1/3", "2/3", 0.0578], ["Fe", "2a", 0, 0, 0], ["Fe", "6h", 0.8307, 0.6614, 0.25]], "relaxed_in": "r²SCAN", "starting_structure": "a calculated one from the Materials Project"}, "values": {"log_moment_slope_with_log_volume": 1.26, "hydrostatic_bulk_modulus_GPa": 194}, "ground_state": {"method": "r²SCAN", "program": "dft", "energy_above_hull_meV_per_atom": 0, "magnetic_order": "ferromagnetic"}, "notes_on_the_results": {"notes": ["With 2% less and more volume (steps of 0.02 in ln V), and the shape and atoms relaxed, in the same magnetic order, the pressure changes by +4.00 and −3.74 GPa, which is a bulk modulus of 194 GPa. Each 1% of volume changes a by 0.33% and c by 0.33%.", "The integral of the spin density's size, which is 1.89 μB per atom, changes by −2.60% when squeezed and by +2.45% when stretched, so d ln m/d ln V is 1.26. The net moment changes by −0.089 and +0.072 μB per formula unit."]}, "run_times": {"this_property": ["r²SCAN relaxation in a fixed cell, 5 runs (12 atoms, 700 k-points, spin-polarised): from 15 s (2 steps) to 25 s (3 steps) on 16 vCPUs (AMD EPYC), summing to 1.7 min."]}}